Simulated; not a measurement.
{"formula": "Ge5F12", "space_group": "P2_1/c", "property": "point defect", "of": {"defect": "F vacancy", "site": ["F", "4e", 0.3347, 0.5617, 0.8809]}, "method": {"name": "r²SCAN+rVV10 supercell at one k-point, searched from several starting structures in PBEsol, corrected for its size, and set against HSE06's band edges", "program": "VASP 6.6.1, with our DFT code for the band edges and the permittivity, and pydefect 0.10.1 for the correction", "known_error": "Seven anion vacancies' levels were 0.6 eV from measured ones on average; formation energies were 0.5 eV off for Schottky and Frenkel pairs, nearly all in halides, and a like calculation of neutral oxygen vacancies was 0.8 eV off."}, "notes": ["Only the nearest neighbours are listed, so longer bonds may be left out.", "The remaining notes are on the crystal's structure and ground state.", "The gap of a halide in r²SCAN+rVV10 is typically 25 to 35% too narrow, by our tests."], "caution": "Some of these results are doubtful; see the notes after them.", "structure": {"cell": {"a": 8.325, "b": 7.559, "c": 7.678, "beta": 93.79}, "sites": [["Ge", "2a", 0, 0, 0], ["Ge", "4e", 0.2014, 0.0624, 0.62], ["Ge", "4e", 0.3981, 0.6368, 0.6718], ["F", "4e", 0.0471, 0.1343, 0.1836], ["F", "4e", 0.1394, 0.6661, 0.5887], ["F", "4e", 0.1654, 0.1035, 0.8895], ["F", "4e", 0.3347, 0.5617, 0.8809], ["F", "4e", 0.3482, 0.6204, 0.2339], ["F", "4e", 0.3744, 0.2113, 0.6608]], "relaxed_in": "r²SCAN+rVV10", "starting_structure": "a measured one from the Crystallography Open Database"}, "values": {"stable_charges": null, "transition_levels": null, "formation_energy_with_fermi_level_at_valence_band_top_eV": null, "formation_energy_with_fermi_level_in_mid_gap_eV": null}, "ground_state": {"method": "r²SCAN+rVV10", "program": "our DFT code", "energy_above_hull_meV_per_atom": 6, "magnetic_order": "none"}, "notes_on_the_results": {"notes": ["Charges from +3 to −3 were calculated, in a supercell of 68 atoms whose images lie 10.8 Å apart. There, at one mean-value k-point, away from Γ, VASP relaxed 22 defect structures with PBEsol, and then, with r²SCAN+rVV10, the best at each charge that the defect held. A relaxation stops, often at its first step in the second functional, once it is predicted to gain under 4 meV more in the first or 8 meV in the second, and that gain is counted. One that runs out of steps may have up to 50 meV left. The size correction (after Kumagai and Oba) uses a static permittivity of 14 to 34 by axis. Of three sites it is on the one that is lowest at a charge of +1, by 0.22 and 0.37 eV in PBEsol. Its other charges were started only there, and on another site its levels may differ. Of the six sites that F has, only three were calculated.", "The band edges are HSE06's, by our DFT code, 5.8 eV apart. Aligned by the mean electrostatic potential, HSE06's valence-band top lies 0.42 eV below r²SCAN+rVV10's, and its conduction-band bottom 0.46 eV above r²SCAN+rVV10's, whose gap is 4.92 eV with the supercell's settings. Unless it is said below, a deep level stays put while those edges move, so its depth changes by that edge's shift.", "The defect's levels aren't settled, since at a charge of +3, −2 and −3 the whole cell rearranged. Started from the same rearrangement, the perfect supercell gains nothing that matters in PBEsol, so the rearrangement is the defect's own, and reaches too far for this cell.", "The study goes on without counting those runs of the defect, so none of the numbers below is settled. That leaves no calculated state at a charge of −3, though one there may be stable. It may lie far lower, so any formation energy below may be far too high, and any charge beyond those that were calculated is a guess. As the Fermi level rises through the gap, the defect's charge goes from +2 to +1, then −1, then −2. (+2/+1) lies 0.51 eV above the valence-band top and 5.29 eV below the conduction-band bottom. (+1/−1) lies 3.48 eV above the valence-band top and 2.32 eV below the conduction-band bottom. It takes more than one electron at once (negative U), and there the charge 0 lies 0.10 eV higher. (−1/−2) lies 4.54 eV above the valence-band top and 1.26 eV below the conduction-band bottom.", "At a charge of +1, its nearest Ge (at first 1.81 Å away) moves about 0.8 Å outwards, and one F and one Ge have formed a bond of 2.06 Å. At a charge of +2, with one unpaired electron and 53% of the atoms' spin on one Ge, its nearest Ge (at first 1.81 Å away) moves about 0.7 Å outwards, and one F and one Ge have formed a bond of 2.10 Å. At a charge of −1, one Ge atom nearby moves 1.1 Å towards the site, and then has 2 F at 2.04 to 2.12 Å. At a charge of −2, with one unpaired electron and 61% of the atoms' spin on one Ge, one Ge atom nearby moves 1.4 Å towards the site, and then has 2 F at 2.34 to 2.44 Å and 1 Ge at 2.57 Å.", "Formation energy, not settled: 1.03 eV with the Fermi level in mid-gap (−2.39 eV at the valence-band top and −1.98 eV at the conduction-band bottom), under the conditions of growth that favour the defect most, with a chemical potential, counted from the element at 0 K, of −3.33 eV for F, in equilibrium with elemental Ge and solid Ge₃F₈ from the Materials Project. Where the energy is below zero, the defect would form until it had moved the Fermi level. These energies put the crystal 6 meV per atom above its competing phases of other formulas, which is within the functional's error, so it is taken as level with them, which narrows the chemical potentials' range or fixes them.", "At a charge of −1 the defect can capture a hole from the valence-band top, which frees 3.37 eV. Its luminescence isn't settled, since its levels aren't, so these numbers are only for information. The atoms then move, by 4.7 amu^½ Å in mass-weighted distance, and give 1.16 eV to phonons, so the emission peaks at 2.21 eV. Of that relaxation, 0.59 eV is the correction for the cell's size, mostly for the ions' polarisation beyond it. The motion and its forces are only those within the cell. By the forces that set off that motion, the phonons' mean energy is 41 meV, and so the Huang–Rhys factor is 28. That makes the band 0.52 eV wide at half its height in the cold, and 0.63 eV at 300 K. The two states' parabolas cross 1.1 eV up, which is the classical barrier to capture without light. Any error in HSE06's gap passes into these energies. This capture is at the level (0/−1), 3.37 eV above the valence-band top and 2.43 eV below the conduction-band bottom. That isn't among the levels above, since the state at a charge of 0 misses being stable by 0.10 eV where it comes nearest. In that state, with one unpaired electron and 82% of the atoms' spin on two Ge, its nearest Ge (at first 1.81 Å away) moves about 0.4 Å inwards.", "At a charge of +3, −2 and −3 at least one starting structure didn't settle, or rearranged the whole cell, and is left out.", "These further numbers aren't settled. States at a charge of +3, −2 and −3 aren't counted, since the whole cell rearranged. If they are counted, then by r²SCAN+rVV10's own states, at +3, +2, +1, 0, −1, −2 and −3, (+3/+1) lies 1.21 eV above the valence-band top, (+1/−3) lies 2.44 eV below the conduction-band bottom and the uncounted state at a charge of −2 misses being stable by 0.04 eV.", "The remaining notes are on the crystal's structure and ground state.", "Its volume ends 6% smaller than in the measured structure from which it began, which is beyond the usual error."]}, "run_times": {"this_property": ["Our DFT code, r²SCAN single point (34 atoms, 3×3×3 k-mesh): 17 s on 4 vCPUs (AMD EPYC).", "Our DFT code, r²SCAN single point (34 atoms, 90 k-points): 17 s on 16 vCPUs (AMD EPYC).", "Our DFT code, r²SCAN single point with band energies, 5 runs (34 atoms): from 12 s (54 k-points, bands at 4 k-points) to 23 s (3×3×3 k-mesh, bands at 75 k-points) on 16 vCPUs (AMD EPYC), summing to 88 s.", "Our DFT code, HSE06 single point with band energies (34 atoms, 12 k-points, bands at 3 k-points): 2.6 min on 16 vCPUs (AMD EPYC).", "Our DFT code, r²SCAN DFPT Γ-point phonons, permittivity and Born charges with their ground state (34 atoms, 3×3×3 k-mesh, further k-points of its own for the field's response): 1.9 min on 16 vCPUs (AMD EPYC).", "pydefect, finite-size charge corrections, 29 runs: 2 to 3 s each on 4 vCPUs, summing to 65 s.", "Its runs, timed or not, include those on the perfect crystal, and any on an element, but not those behind its hull of competing phases."]}}